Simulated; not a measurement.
{"formula": "Zr5Pb3S", "space_group": "P6_3/mcm", "property": "electric field gradients and quadrupole couplings", "method": {"name": "r²SCAN", "program": "dft", "known_error": "In our tests on 74 crystals, 83 quadrupole couplings of various elements lay typically 10% from the measured ones, and within 25% four times in five, though small ones can be far off."}, "notes": ["The gradients are for atoms at rest. Vzz is the tensor's principal value of largest size. A coupling is the size of eQVzz/h, for the isotope's tabulated quadrupole moment Q (Stone, IAEA, INDC(NDS)-0833, 2021). A site's number counts its element's sites in the structure's order.", "Spin–orbit coupling is left out, which can move the gradients at and beside Pb. In our tests it moved some heavy elements' by next to nothing, and Bi's in Bi₂Se₃ by over half.", "We haven't compared a gradient at Pb with measurement, so the known error doesn't cover it."], "caution": "Some of these results are doubtful; see the notes after them.", "values": {"sites": {"Zr1": {"Vzz_1e21_V_per_m2": -3.17, "asymmetry": 0.0, "isotope": "91Zr", "quadrupole_coupling_size_MHz": 13.5, "highest_NQR_line_MHz": 4.05}, "Zr2": {"Vzz_1e21_V_per_m2": 3.75, "asymmetry": 0.7, "isotope": "91Zr", "quadrupole_coupling_size_MHz": 15.9, "highest_NQR_line_MHz": 4.43}, "Pb": {"Vzz_1e21_V_per_m2": 28.5, "asymmetry": 0.77}, "S": {"Vzz_1e21_V_per_m2": -3.01, "asymmetry": 0.0, "Vzz_axis": "along c", "isotope": "33S", "quadrupole_coupling_size_MHz": 5.06, "highest_NQR_line_MHz": 2.53}}}, "structure": {"cell": {"a": 8.649, "c": 6.06}, "sites": [["Zr", "4d", "1/3", "2/3", 0], ["Zr", "6g", 0.2492, 0, 0.25], ["Pb", "6g", 0.6011, 0, 0.25], ["S", "2b", 0, 0, 0]], "relaxed_in": "r²SCAN", "starting_structure": "a calculated one from the Open Quantum Materials Database"}, "ground_state": {"method": "r²SCAN", "program": "dft", "energy_above_hull_meV_per_atom": 0, "magnetic_order": "none"}, "notes_on_the_results": {"notes": ["By Löwdin's projections, S's p orbital along the axis of Vzz holds 1.54 electrons, and the two across it 1.52 each on average. These counts move charge from anions to cations, so they compare only between sites with like neighbours, and to about 0.03 electron. In our tests an imbalance of under 0.2 electron followed the gradient poorly.", "At Zr1, Zr2 and Pb, a coarser mesh of k-points may change the gradient by up to a quarter, or by 0.04 × 10²¹ V/m² where it is small."]}, "run_times": {"this_property": ["r²SCAN single point with electric field gradients, 2 runs (18 atoms): 12 s (704 k-points) and 12 s (288 k-points) on 16 vCPUs (AMD EPYC).", "r²SCAN single point (18 atoms, 288 k-points): 18 s on 16 vCPUs (AMD EPYC).", "Together these used 11 vCPU-minutes."]}}